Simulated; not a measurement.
{"formula": "CeTh4O10", "space_group": "R-3m", "property": "band gap", "method": {"name": "HSE06, without phonons or spin–orbit coupling, but for the values that name the coupling", "program": "dft", "known_error": "In our three tests on gaps that end in an empty f level, HSE06 without spin–orbit coupling lay 0 to 1.1 eV above the measured optical gap."}, "notes": ["HSE06's band edges were sought on its k-mesh, at points where the ground state's bands lie at or near their edges, and where its own levels pointed to a narrower gap. So a place that symmetry doesn't fix is usually taken from those bands, and is only rough.", "The change that spin–orbit coupling makes to the gap is from HSE06 made self-consistent with it.", "Coordinates of k are in the reciprocal axes of the conventional cell."], "structure": {"cell": {"a": 3.943, "c": 48.167}, "sites": [["Ce", "3a", 0, 0, 0], ["Th", "6c", 0, 0, 0.2004], ["Th", "6c", 0, 0, 0.3988], ["O", "6c", 0, 0, 0.0486], ["O", "6c", 0, 0, 0.1499], ["O", "6c", 0, 0, 0.251], ["O", "6c", 0, 0, 0.349], ["O", "6c", 0, 0, 0.4494]], "relaxed_in": "r²SCAN", "starting_structure": "a calculated one from the Alexandria database"}, "values": {"band_gap_eV": 3.54, "gap_type": "indirect", "valence_top_at": "near k = (0.26, 0, 0.53)", "conduction_bottom_at": "zone-boundary point k = (0.5, 0, 0.5)", "least_direct_gap_eV": 3.6, "least_direct_gap_at": "near k = (0.27, 0.27, 0)", "band_gap_with_spin_orbit_eV": 3.39, "least_direct_gap_with_spin_orbit_eV": 3.45}, "ground_state": {"method": "r²SCAN", "program": "dft", "energy_above_hull_meV_per_atom": 5, "band_gap_eV": 2.21, "band_gap_with_spin_orbit_eV": 2.07, "magnetic_order": "none"}, "run_times": {"this_property": ["HSE06 single point with band energies, 2 runs (15 atoms): 79 s (25 k-points, bands at 4 k-points) and 83 s (49 k-points, bands at 6 k-points) on 16 vCPUs.", "HSE06+SOC single point with band energies (15 atoms, 25 k-points, bands at 4 k-points): 4.0 min on 16 vCPUs (AMD EPYC).", "Together these used 1.8 vCPU-hours."]}}